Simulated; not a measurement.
{"formula": "NiAlAm3S7", "space_group": "P6_3", "property": "band gap", "method": {"name": "HSE06, without phonons or spin–orbit coupling", "program": "our DFT code", "known_error": "We have no test on such magnets, and in our tests on four magnetic dioxides of actinides HSE06 missed the measured gap by 0.3 eV on average."}, "notes": ["The least direct gap is taken within one spin.", "With americium this gap may depend on the code: in our one test, of its diiodide, VASP's was 0.4 eV narrower than our DFT code's.", "HSE06's band edges were sought on its k-mesh, at points where the ground state's bands lie at or near their edges, and where its own levels pointed to a narrower gap. So a place that symmetry doesn't fix is usually taken from those bands, and is only rough.", "HSE06 can open a false gap in a magnetic chalcogenide, pnictide or intermetallic compound of V, Cr, Fe, Co or Ni that is really a metal, or make a real gap far too wide: in one of our tests three times the measured one.", "HSE06 with spin–orbit coupling isn't set up here for magnets.", "Spin–orbit coupling, which is left out, splits a partly filled f shell, and may change this gap markedly.", "Coordinates of k are in the reciprocal axes of the conventional cell.", "The remaining notes are on the crystal's structure and ground state.", "Nearly all the compounds of Am from which the hull is built are copies of like elements' compounds, so a missing competing phase is likelier than usual.", "A partly filled 5f shell has several states in r²SCAN, and a calculation can end in one that is up to 0.1 eV per atom above the lowest, with another gap and another ranking of the magnetic orders. In our tests against measurement, r²SCAN bound trivalent americium too weakly, by about 0.8 eV for each Am atom, and tetravalent by 0.4. So it can make americium divalent where it really isn't.", "The ground state's moments on americium are the spins alone, without the orbital moments that spin–orbit coupling brings. In trivalent americium, the usual kind, the orbital moment cancels the spin, so americium may really have no moment.", "r²SCAN puts the filled 5f levels of americium too high and the empty ones too low, so the real gap may be much wider than r²SCAN's.", "r²SCAN can choose the wrong magnetic order, or give one to a crystal that really has none."], "caution": "The crystal's structure or ground state is in some doubt; see the notes after the results.", "values": {"band_gap_eV": 1.4, "gap_type": "indirect", "valence_top_at": "A", "conduction_bottom_at": "Γ", "least_direct_gap_eV": 1.44, "least_direct_gap_at": "near k = (0.11, 0.11, 0.33)", "band_gap_with_spin_orbit_eV": null}, "structure": {"cell": {"a": 9.761, "c": 6.23}, "sites": [["Ni", "2a", 0, 0, 0], ["Al", "2b", "1/3", "2/3", 0.0904], ["Am", "6c", 0.1459, 0.3764, 0.661], ["S", "2b", "1/3", "2/3", 0.4501], ["S", "6c", 0.0937, 0.2229, 0.2603], ["S", "6c", 0.0935, 0.573, 0.9433]], "relaxed_in": "r²SCAN", "starting_structure": "a guess, made by putting other elements into another crystal's structure, with its cell estimated from like compounds, by learned potentials and a fit to DFT's volumes"}, "ground_state": {"method": "r²SCAN", "program": "our DFT code", "energy_above_hull_meV_per_atom": 18, "band_gap_eV": 0.14, "band_gap_with_spin_orbit_eV": 0.0, "magnetic_order": "ferrimagnetic"}, "notes_on_the_results": {"notes": ["Both edges belong to the majority spin.", "The remaining notes are on the crystal's structure and ground state.", "In its magnetic order, a distortion shifts atoms by up to 0.02 Å, which is averaged out in the structure that is given."]}, "run_times": {"this_property": ["Our DFT code, HSE06 single point with band energies (24 atoms, 18 k-points, bands at 6 k-points, spin-polarised): 33 min on 16 vCPUs (Intel Xeon).", "Our DFT code, HSE06 single point with band energies (24 atoms, 18 k-points, bands at 6 k-points, spin-polarised): 7.8 min on 32 vCPUs (Intel Xeon).", "Our DFT code, PBEsol+U single point, 2 runs (24 atoms, 9 k-points, spin-polarised): 41 s to 1.9 min each on 4 vCPUs (Intel Xeon).", "Our DFT code, PBEsol+U search for the lowest filling of the orbitals (24 atoms, 9 k-points, spin-polarised, light settings): 6.7 min on 4 vCPUs (Intel Xeon).", "Together these used 14 vCPU-hours."]}}